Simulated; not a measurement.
{"formula": "Cs2RbBi2", "space_group": "C2/c", "property": "electric field gradients and quadrupole couplings", "method": {"name": "r²SCAN+rVV10", "program": "dft", "known_error": "In our tests on 74 crystals, none a known magnet or with a U, 83 quadrupole couplings lay typically 10% from the measured ones, but small ones can be far off, and in four salts with nearly degenerate d orbitals Fe's Mössbauer splittings were mostly 1.6 to 3 times too large."}, "notes": ["The gradients are for atoms at rest. Vzz is the tensor's principal value of largest size. A coupling is the size of eQVzz/h, for the isotope's tabulated quadrupole moment Q (Stone, IAEA, INDC(NDS)-0833, 2021, and for Bi arXiv:2503.19488). The gradients are calculated with harder PAW data than usual, which can change the gradients at elements other than Bi by about a tenth.", "Spin–orbit coupling is left out, which can move the gradients at and beside Bi. In our tests it moved some heavy elements' by next to nothing, and Bi's in Bi₂Se₃ by over half.", "The gradients are those of the magnetic state, whose order, uneven filling of the orbitals or slight distortion can give a site a gradient or an asymmetry that the structure's symmetry forbids. Where it makes a site's atoms differ, the largest is given. An NQR line leaves out the hyperfine field of that order, which would split it."], "caution": "Some of these results are doubtful; see the notes after them.", "structure": {"cell": {"a": 9.833, "b": 10.238, "c": 10.004, "beta": 102.92}, "sites": [["Cs", "8f", 0.2122, 0.0502, 0.4914], ["Rb", "4e", 0, 0.6585, 0.25], ["Bi", "8f", 0.0987, 0.2822, 0.1581]], "relaxed_in": "r²SCAN+rVV10", "starting_structure": "a calculated one, made by putting other elements into a structure from the Materials Project or the Crystallography Open Database and relaxing it with the learned potential PET-OMat"}, "values": {"sites": {"Cs": {"Vzz_1e21_V_per_m2": 3.9, "asymmetry": 0.46, "isotope": "133Cs", "quadrupole_coupling_size_MHz": 0.324, "highest_NQR_line_MHz": 0.068}, "Rb": {"Vzz_1e21_V_per_m2": -1.7, "asymmetry": 0.46, "isotope": "87Rb", "quadrupole_coupling_size_MHz": 5.5, "highest_NQR_line_MHz": 2.85}, "Bi": {"Vzz_1e21_V_per_m2": -72.7, "asymmetry": 0.78, "Vzz_axis": "at 90° to its shortest bond (to Bi)", "isotope": "209Bi", "quadrupole_coupling_size_MHz": 742, "highest_NQR_line_MHz": 117}}}, "ground_state": {"method": "r²SCAN+rVV10", "program": "dft", "energy_above_hull_meV_per_atom": 34, "magnetic_order": "ferromagnetic", "kind_of_order_is_decided_in_this_method": false}, "notes_on_the_results": {"notes": ["By Löwdin's projections, Bi's p orbital along the axis of Vzz holds 1.48 electrons, and the two across it 1.09 each on average. These counts move charge from anions to cations, so they compare only between sites with like neighbours, and to about 0.03 electron. In our tests such counts followed large changes of a gradient, but not always those of about 10%.", "At Cs and Rb, a coarser mesh of k-points may change the gradient by up to a quarter, or by 0.04 × 10²¹ V/m² where it is small.", "The remaining notes are on the crystal's structure and ground state.", "The magnetic order is undecided, since a rougher run with opposed spins, which are slight within the atomic spheres, ended near or below parallel spins and wasn't followed up. DFT often gives a metal weak moments that the real one lacks, so this one's may not be real.", "The moments vanish in a run with spin–orbit coupling, so the magnetic order that is given may exist only without it."]}, "run_times": {"this_property": ["r²SCAN+rVV10 single point with electric field gradients (10 atoms, 896 k-points, spin-polarised, 800 eV cutoff): 11 min on 32 vCPUs (Intel Xeon).", "r²SCAN+rVV10 single point with electric field gradients (10 atoms, 400 k-points, spin-polarised, 800 eV cutoff): 4.3 min on 16 vCPUs (AMD EPYC).", "r²SCAN+rVV10 single point (10 atoms, 180 k-points, spin-polarised): 92 s on 16 vCPUs (Intel Xeon).", "Together these used 7.3 vCPU-hours."]}}